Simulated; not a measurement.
{"formula": "C8H16N2O3", "space_group": "P-1", "property": "band gap under pressure", "method": {"name": "r²SCAN+rVV10, from cells of slightly less and more volume with the shape and atoms relaxed, at 0 K", "program": "dft", "known_error": "In our tests of r²SCAN on nine mostly stiff crystals without moments, the gap's dE/d ln V was on average 1.0 eV from the measured one and its dE/dP 7 meV per GPa, though a soft crystal's error per GPa can be many times that."}, "notes": ["Its molecules, chains or layers are only weakly bound to one another, so the modulus, and any slope per GPa, is rough.", "The remaining notes are on the crystal's structure and ground state.", "In a crystal of molecules, the gap in r²SCAN+rVV10 was typically 35 to 45% narrower than by G₀W₀ in our tests."], "caution": "Some of these results are doubtful; see the notes after them.", "values": {"gap_slope_with_pressure_meV_per_GPa": -11.9, "gap_slope_with_log_volume_eV": 0.18, "least_direct_gap_slope_with_log_volume_eV": 0.74, "hydrostatic_bulk_modulus_GPa": 14.9}, "structure": {"cell": {"a": 6.742, "b": 7.725, "c": 9.35, "alpha": 86.58, "beta": 79.83, "gamma": 72.39}, "sites": [["C", "2i", 0.0189, 0.0918, 0.2624], ["C", "2i", 0.1285, 1.014, 0.7657], ["C", "2i", 0.1461, 0.6225, 0.6044], ["C", "2i", 0.1901, 0.615, 0.8484], ["C", "2i", 0.2237, 0.0459, 0.1525], ["C", "2i", 0.2544, 0.4179, 0.7984], ["C", "2i", 0.2799, 0.4326, 0.6327], ["C", "2i", 0.3292, 0.972, 0.6536], ["H", "2i", 0.0637, 0.0518, 0.3696], ["H", "2i", 0.042, 0.1576, 0.7615], ["H", "2i", 0.0818, 0.64, 0.9517], ["H", "2i", 0.1654, 0.9844, 0.8756], ["H", "2i", 0.1269, 0.3601, 0.8398], ["H", "2i", 0.2034, 0.5788, 0.3181], ["H", "2i", 0.2282, 0.3349, 0.581], ["H", "2i", 0.2546, 0.3038, 0.1593], ["H", "2i", 0.2715, 0.6521, 0.1678], ["H", "2i", 0.2921, 1.0066, 0.5444], ["H", "2i", 0.3275, 0.6584, 0.858], ["H", "2i", 0.3972, 0.3356, 0.8362], ["H", "2i", 0.4207, 0.8286, 0.6545], ["H", "2i", 0.4309, 0.0504, 0.6748], ["H", "2i", 0.4438, 0.4191, 0.5835], ["H", "2i", 0.4513, 0.1493, 0.0431], ["O", "2i", 0.0987, 0.6873, 0.4866], ["O", "2i", 0.2565, 0.5409, 0.2166], ["O", "2i", 0.302, 0.8893, 0.1026], ["N", "2i", 0.086, 0.715, 0.7306], ["N", "2i", 0.3129, 0.1772, 0.1153]], "relaxed_in": "r²SCAN+rVV10", "starting_structure": "a measured one from the Crystallography Open Database"}, "ground_state": {"method": "r²SCAN+rVV10", "program": "dft", "energy_above_hull_meV_per_atom": 88, "band_gap_eV": 5.01, "magnetic_order": "none"}, "notes_on_the_results": {"notes": ["With 2% less and more volume (steps of 0.02 in ln V), and the shape and atoms relaxed, the pressure changes by +0.32 and −0.27 GPa, which is a bulk modulus of 14.9 GPa. Each 1% of volume changes a by 0.62%, b by 0.20% and c by 0.42%, and the angles too.", "The r²SCAN+rVV10 gap changes by −3 meV when squeezed and by +4 meV when stretched, so dE/d ln V is 0.18 eV and dE/dP is −11.9 meV per GPa.", "The least direct gap changes by −15 meV when squeezed and by +15 meV when stretched, so its dE/d ln V is 0.74 eV and its dE/dP is −49.6 meV per GPa.", "A slope of under 1 eV in the volume is within the method's error, so even its sign is unsure.", "The remaining notes are on the crystal's structure and ground state.", "Its volume ends 9% smaller and its cell's a ends 6% shorter than in the measured structure from which it began. The calculation leaves out thermal and zero-point expansion."]}, "run_times": {"this_property": ["r²SCAN+rVV10 relaxation in a fixed cell, 11 runs (58 atoms, 90 k-points): from 26 s (1 step) to 2.6 min (9 steps) on 16 vCPUs, summing to 13 min.", "r²SCAN+rVV10 single point with band energies, 3 runs (58 atoms, 24 k-points, bands at 51 k-points): 11 to 19 s each on 16 vCPUs (Intel Xeon), summing to 43 s.", "Together these used 3.8 vCPU-hours."]}}